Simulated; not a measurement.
{"material": "amorphous SiO₂/largely crystalline HfO₂ with an oxide layer of 50% Nb and 50% Tb", "family": "dipole layers between amorphous silica and largely crystalline hafnia", "design": {"dopant": "Nb", "codopant": "Tb", "share": 50}, "added_cations_1e14_per_cm2": {"Nb": 3.63, "Tb": 3.63}, "method": "Learned potentials made this structure. NEP89 quenched the two films, and PET-MAD relaxed them, and then, with every mass set to 25 u, melted the middle of the stack at 5000 K, held it at 3200 K for 4.5 ps, cooled it to 1400 K in 9 ps and then to 100 K, and relaxed it. r²SCAN in our DFT code at 500 eV (PAW, Γ point, dipole correction) then relaxed it for up to 12 steps, towards 0.12 eV/Å. Atoms tagged 0 stayed where the potentials put them, and those tagged 2 moved as one body. The undoped stacks' and crystalline oxides' values were calculated beforehand in our DFT code, with the same PAW files. A threshold shift is the vacuum step of a blank, which is the same stack with a layer of HfO₂, less this stack's. The learned potential is poor for open 4f shells, so it melted Y in place of Tb, and only the DFT relaxation tells the two apart. There Tb is trivalent, with its 4f electrons held in the core, so their levels are left out of the gap.", "check_against_measurements": "This method missed its check: for six elements, differences between mean shifts were 0.32 V off, where 0.25 was allowed and predicting no change gives 0.44. That supports a large change's direction, and not its size. The other quantities are unchecked. No measured shift was compared for Nb. No measured shift was compared for Tb.", "limits": "There is no silicon channel, gate metal or fixed charge, and the layer was put at the interface by hand. The potentials have no explicit long-range electrostatics. PET-MAD's energies favour large dipoles more than r²SCAN's do, so it probably exaggerates differences between layers. The slab's free faces can set its gap. The melt's height is fixed by an assumed volume for each oxide, which the added thickness mostly repeats.", "note": "This is one small glass. Its step scatters from glass to glass by 0.6 to 1.2 V, depending on the layer, so only the mean of many is a prediction. A state's shares are as our DFT code divides it among the atoms, and another division would give other shares.", "caution": "Some of these results are doubtful; see the notes after them.", "zero_of_the_shifts": "The blank only adds HfO₂ to HfO₂, which should shift nothing, yet its vacuum step lies 0.26 ± 0.05 V from that of the stack with no layer, for an unknown cause. So the zero of these shifts is unsure by about that much, and those from the blank were mostly more negative than the measured ones. This layer's mean shift is negative from the blank and positive from the stack with no layer, so the calculation doesn't show which way it moves a threshold.", "threshold_shift_of_all_cells_V": {"mean": -0.138, "standard_error": 0.072, "cells": 128, "mean_from_the_stack_with_no_layer": 0.127}, "r2SCAN": {"vacuum_step_hafnia_less_silica_eV": -1.595, "slab_gap_eV": 3.55, "highest_filled_state_shares": {"O": 0.95, "Si": 0.0, "Hf": 0.04, "Nb": 0.01, "Tb": 0.0}, "lowest_empty_state_shares": {"O": 0.32, "Si": 0.0, "Hf": 0.04, "Nb": 0.62, "Tb": 0.01}, "threshold_shift_V": 0.167, "largest_force_left_eV_per_angstrom": 0.111, "dopants": {"Nb": {"effective_coordination_number": 4.78, "oxygen_bond_angstrom": 1.933, "share_of_its_oxygens_on_Si": 0.22, "share_of_its_oxygens_on_Hf": 0.5}, "Tb": {"effective_coordination_number": 5.34, "oxygen_bond_angstrom": 2.269, "share_of_its_oxygens_on_Si": 0.41, "share_of_its_oxygens_on_Hf": 0.35}}, "Si_O_Si_bridges": 41, "oxygens_on_one_Si": 14, "O_O_bonds": 0}, "structure_from_the_learned_potentials": {"cell_angstrom": [10.5, 10.5, 30.0], "elements": "O Si Si Si O O O Si O O O Si Si O Si O Si Si Si O Si O O Si O O O Si Si O O O O O Si O O Si O O Si O O O O Si O O Si O O O O Si O Si O O O Si Si O O Si O O O O O O O O O O O O O O O Hf O O O Hf O O O Hf O O Hf O Hf O O O O Hf O O O Hf O O Hf O O Hf Hf Hf O O O Hf O Hf O O O O O Hf Hf Hf Hf O O O Hf Hf O O Hf O O O Hf Hf Hf O Hf O O O O Nb O O Tb Tb Tb O O O O Nb O O O Nb O O O Tb O Nb O O", "tags": "001111000001101110010001101001100011101001111100110101001111100011011110122121111112121212212111211222211221211221212212121221111222122211212221111111111111111111111111", "positions_angstrom": [[3.377, 3.662, 6.1], [4.443, 4.417, 7.084], [7.206, 6.65, 9.248], [2.461, 4.949, 15.228], [3.388, 3.661, 15.277], [9.345, 4.504, 13.237], [4.053, 10.207, 8.548], [3.452, 9.07, 7.545], [10.32, 10.194, 5.913], [0.429, 7.787, 7.196], [9.6, 4.135, 7.411], [3.166, 9.02, 12.295], [4.724, 0.123, 9.992], [0.727, 4.237, 5.456], [1.192, 9.764, 14.585], [2.528, 9.722, 13.67], [0.665, 7.179, 11.437], [1.226, 7.245, 8.545], [0.24, 4.218, 8.53], [1.303, 4.879, 14.118], [5.361, 7.169, 7.028], [0.87, 9.965, 8.368], [9.397, 2.346, 5.422], [9.131, 8.794, 12.88], [0.69, 1.18, 10.316], [4.699, 8.564, 6.641], [4.793, 1.76, 10.026], [9.644, 3.925, 5.824], [10.428, 0.563, 9.043], [9.782, 7.431, 12.28], [8.961, 10.433, 9.44], [4.219, 6.012, 6.961], [7.773, 5.666, 8.055], [6.551, 6.678, 6.036], [1.038, 2.693, 10.771], [4.817, 4.255, 11.126], [10.426, 3.602, 9.967], [0.819, 9.331, 6.868], [3.742, 0.641, 15.794], [2.749, 7.837, 8.383], [1.814, 3.294, 6.302], [8.019, 7.975, 9.743], [1.89, 8.082, 11.906], [8.495, 9.092, 16.593], [5.684, 9.52, 14.868], [0.426, 4.501, 12.835], [6.019, 4.172, 6.691], [0.948, 5.666, 8.641], [7.849, 9.54, 10.215], [6.289, 10.064, 10.1], [9.992, 1.498, 7.79], [10.346, 9.517, 13.683], [1.41, 1.772, 5.892], [4.111, 3.244, 10.056], [2.364, 9.515, 6.417], [7.235, 5.285, 6.546], [4.392, 8.075, 12.568], [2.568, 3.057, 10.493], [0.478, 7.681, 9.916], [4.749, 9.921, 16.127], [6.226, 4.848, 11.712], [4.112, 3.984, 8.608], [5.928, 7.349, 8.556], [10.37, 1.303, 6.208], [6.943, 5.675, 10.504], [8.761, 1.357, 13.577], [1.483, 3.366, 7.9], [8.358, 9.648, 11.761], [3.682, 10.114, 11.163], [7.027, 3.422, 12.066], [0.851, 5.587, 11.685], [8.346, 4.826, 5.429], [4.026, 1.664, 18.667], [3.44, 5.376, 22.76], [10.439, 0.125, 22.757], [8.936, 4.018, 20.586], [6.939, 7.903, 22.57], [5.158, 1.484, 20.976], [9.98, 3.246, 16.159], [3.458, 5.574, 19.911], [4.72, 4.068, 20.388], [1.683, 1.564, 20.943], [4.893, 6.82, 20.912], [10.44, 3.902, 24.146], [1.837, 6.642, 20.945], [8.688, 2.608, 24.517], [8.685, 7.09, 20.858], [1.689, 1.238, 23.04], [4.937, 9.381, 20.199], [5.189, 7.86, 24.525], [3.44, 3.9, 24.142], [0.581, 7.037, 18.363], [5.191, 1.237, 23.04], [7.983, 4.53, 17.659], [5.739, 0.051, 17.262], [7.37, 9.871, 19.684], [3.438, 2.649, 22.556], [0.054, 2.826, 20.492], [3.11, 7.558, 18.968], [1.693, 5.048, 24.576], [3.439, 0.122, 22.754], [8.69, 6.494, 23.057], [1.689, 2.608, 24.51], [8.023, 8.375, 13.97], [8.923, 0.47, 18.962], [8.69, 10.305, 24.574], [10.44, 5.378, 22.764], [2.694, 7.129, 17.075], [10.439, 9.157, 24.152], [3.22, 8.56, 20.659], [0.065, 10.496, 17.616], [5.19, 2.607, 24.512], [10.432, 2.653, 22.558], [3.907, 2.354, 16.689], [5.19, 5.047, 24.575], [0.102, 7.788, 20.373], [10.431, 7.904, 22.571], [8.687, 7.862, 24.532], [7.827, 4.123, 15.189], [6.938, 2.651, 22.557], [10.159, 2.336, 18.612], [8.689, 1.241, 23.042], [6.772, 7.709, 20.226], [5.192, 6.489, 23.053], [6.941, 3.9, 24.145], [1.406, 9.275, 20.562], [9.576, 6.72, 16.256], [1.691, 5.322, 16.639], [5.722, 0.472, 19.272], [3.44, 9.156, 24.149], [6.942, 5.376, 22.762], [1.691, 10.303, 24.57], [7.001, 3.657, 20.468], [5.188, 10.303, 24.571], [1.687, 7.861, 24.524], [8.691, 5.049, 24.578], [6.171, 5.75, 17.692], [3.407, 2.483, 20.402], [6.94, 9.155, 24.151], [6.766, 5.476, 19.714], [1.69, 6.49, 23.054], [6.94, 0.123, 22.757], [3.437, 7.901, 22.568], [9.203, 1.246, 20.79], [5.676, 3.421, 17.085], [0.396, 1.737, 16.756], [3.325, 6.336, 15.156], [0.755, 2.996, 12.326], [7.633, 10.444, 15.12], [5.145, 7.342, 14.36], [8.245, 6.204, 14.529], [2.024, 4.036, 19.964], [1.979, 2.473, 17.26], [7.132, 2.135, 19.074], [8.372, 1.236, 16.945], [10.056, 8.463, 17.172], [0.916, 0.738, 15.204], [4.1, 5.616, 17.937], [6.754, 2.032, 14.983], [7.466, 2.94, 16.729], [6.427, 7.576, 18.336], [6.511, 6.387, 15.842], [3.99, 8.522, 16.457], [10.173, 5.042, 17.495], [9.563, 8.912, 19.04], [7.964, 2.948, 13.631], [1.179, 8.649, 15.885], [6.291, 5.747, 13.058]]}, "structure_after_r2SCAN": {"cell_angstrom": [10.5, 10.5, 30.0], "elements": "O Si Si Si O O O Si O O O Si Si O Si O Si Si Si O Si O O Si O O O Si Si O O O O O Si O O Si O O Si O O O O Si O O Si O O O O Si O Si O O O Si Si O O Si O O O O O O O O O O O O O O O Hf O O O Hf O O O Hf O O Hf O Hf O O O O Hf O O O Hf O O Hf O O Hf Hf Hf O O O Hf O Hf O O O O O Hf Hf Hf Hf O O O Hf Hf O O Hf O O O Hf Hf Hf O Hf O O O O Nb O O Tb Tb Tb O O O O Nb O O O Nb O O O Tb O Nb O O", "tags": "001111000001101110010001101001100011101001111100110101001111100011011110122121111112121212212111211222211221211221212212121221111222122211212221111111111111111111111111", "positions_angstrom": [[3.377, 3.662, 6.1], [4.443, 4.417, 7.084], [7.212, 6.658, 9.239], [2.729, 5.182, 15.18], [3.731, 3.942, 15.233], [9.54, 4.614, 13.247], [4.053, 10.207, 8.548], [3.452, 9.07, 7.545], [10.32, 10.194, 5.913], [0.429, 7.787, 7.196], [9.6, 4.135, 7.411], [3.271, 9.105, 12.243], [4.776, 0.164, 9.95], [0.727, 4.237, 5.456], [1.32, 9.948, 14.516], [2.628, 9.849, 13.583], [0.778, 7.239, 11.439], [1.226, 7.245, 8.545], [0.24, 4.218, 8.53], [1.546, 4.98, 14.098], [5.361, 7.169, 7.028], [0.87, 9.965, 8.368], [9.397, 2.346, 5.422], [9.241, 8.892, 12.876], [0.68, 1.2, 10.318], [4.699, 8.564, 6.641], [4.881, 1.796, 9.97], [9.644, 3.925, 5.824], [10.428, 0.563, 9.043], [9.938, 7.514, 12.357], [8.967, 10.43, 9.414], [4.219, 6.012, 6.961], [7.773, 5.666, 8.055], [6.551, 6.678, 6.036], [1.086, 2.703, 10.772], [4.864, 4.263, 11.139], [10.466, 3.621, 9.986], [0.819, 9.331, 6.868], [3.958, 0.885, 15.694], [2.749, 7.837, 8.383], [1.814, 3.294, 6.302], [8.037, 7.976, 9.737], [2.01, 8.153, 11.852], [8.802, 9.298, 16.56], [5.909, 9.777, 14.77], [0.621, 4.571, 12.846], [6.019, 4.172, 6.691], [0.948, 5.666, 8.641], [7.875, 9.54, 10.2], [6.324, 10.076, 10.083], [9.992, 1.498, 7.79], [10.43, 9.673, 13.675], [1.41, 1.772, 5.892], [4.161, 3.258, 10.056], [2.364, 9.515, 6.417], [7.235, 5.285, 6.546], [4.519, 8.196, 12.52], [2.622, 3.02, 10.477], [0.495, 7.7, 9.923], [4.976, 10.18, 16.025], [6.268, 4.892, 11.721], [4.112, 3.984, 8.608], [5.928, 7.349, 8.556], [10.37, 1.303, 6.208], [6.972, 5.686, 10.491], [8.901, 1.557, 13.556], [1.483, 3.366, 7.9], [8.43, 9.669, 11.733], [3.741, 10.216, 11.133], [7.116, 3.493, 12.058], [1.001, 5.654, 11.682], [8.346, 4.826, 5.429], [4.323, 1.989, 18.611], [3.797, 5.793, 22.717], [10.796, 0.542, 22.714], [9.31, 4.372, 20.467], [7.296, 8.32, 22.527], [5.53, 1.867, 20.907], [10.251, 3.498, 16.158], [3.79, 5.93, 19.872], [5.058, 4.438, 20.333], [2.047, 1.94, 20.908], [5.229, 7.208, 20.848], [10.797, 4.319, 24.103], [2.201, 7.013, 20.911], [9.045, 3.025, 24.474], [9.026, 7.444, 20.848], [2.046, 1.655, 22.997], [5.229, 9.767, 20.103], [5.546, 8.277, 24.482], [3.797, 4.317, 24.1], [0.886, 7.299, 18.376], [5.548, 1.654, 22.997], [8.27, 4.793, 17.629], [5.972, 0.342, 17.159], [7.678, 10.203, 19.615], [3.795, 3.066, 22.514], [0.406, 3.136, 20.436], [3.408, 7.888, 18.898], [2.05, 5.465, 24.534], [3.796, 0.539, 22.711], [9.046, 6.911, 23.014], [2.046, 3.025, 24.468], [8.141, 8.483, 13.975], [9.263, 0.776, 18.926], [9.047, 10.722, 24.531], [10.797, 5.795, 22.721], [2.992, 7.375, 17.025], [10.796, 9.574, 24.11], [3.548, 8.903, 20.586], [0.38, 10.76, 17.592], [5.546, 3.024, 24.469], [10.789, 3.07, 22.516], [4.223, 2.589, 16.601], [5.547, 5.464, 24.532], [0.442, 8.125, 20.344], [10.788, 8.322, 22.528], [9.044, 8.278, 24.489], [8.039, 4.307, 15.183], [7.295, 3.068, 22.514], [10.517, 2.632, 18.562], [9.046, 1.658, 23.0], [7.125, 8.056, 20.161], [5.549, 6.906, 23.01], [7.298, 4.317, 24.102], [1.738, 9.62, 20.494], [9.871, 6.9, 16.328], [1.976, 5.56, 16.6], [6.032, 0.82, 19.19], [3.797, 9.573, 24.106], [7.298, 5.793, 22.719], [2.048, 10.72, 24.528], [7.372, 3.996, 20.41], [5.545, 10.72, 24.529], [2.044, 8.278, 24.481], [9.048, 5.466, 24.535], [6.49, 6.04, 17.67], [3.768, 2.852, 20.345], [7.297, 9.572, 24.108], [7.125, 5.814, 19.699], [2.047, 6.908, 23.011], [7.297, 0.54, 22.714], [3.794, 8.318, 22.526], [9.53, 1.6, 20.758], [5.949, 3.697, 17.12], [0.683, 1.967, 16.664], [3.559, 6.587, 15.073], [0.885, 3.056, 12.334], [7.87, 10.654, 15.119], [5.453, 7.546, 14.28], [8.601, 6.364, 14.588], [2.353, 4.389, 19.87], [2.283, 2.698, 17.112], [7.479, 2.455, 19.003], [8.667, 1.469, 16.931], [10.345, 8.676, 17.172], [1.084, 0.944, 15.092], [4.416, 5.939, 17.894], [6.927, 2.237, 15.045], [7.719, 3.176, 16.753], [6.774, 7.879, 18.282], [6.803, 6.587, 15.815], [4.247, 8.776, 16.375], [10.512, 5.211, 17.614], [9.852, 9.199, 19.026], [8.082, 3.133, 13.623], [1.378, 8.877, 15.831], [6.376, 5.8, 13.05]]}, "notes_on_the_results": {"known_limit": "Where our DFT code holds a lanthanide's 4f shell in the core, it uses pslibrary's PAW files with an added f projector. That projector was set by agreement with VASP, so a repeat in VASP isn't wholly independent. "}, "run_times": ["melt and quench of 2 cells with the learned potential PET-MAD, 64 runs (168 atoms): 2,110 to 5,756 s each on 4 vCPUs (AMD EPYC, Intel Xeon).", "r²SCAN relaxation in our DFT code, 128 runs (168 atoms): 141 to 1,227 s each on 16 vCPUs (AMD EPYC, Intel Xeon).", "HSE06 single point in our DFT code, 4 runs (168 atoms): 643 to 1,823 s each on 16 vCPUs (AMD EPYC, Intel Xeon)."]}